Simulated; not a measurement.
{"what": "the Si 2p and N 1s XPS lines at a defect", "defect": "a vacancy of N", "place": "4.3 Å into the amorphous Si₃N₄ from interface 2, Si(001) under Si₃N₄", "stack": "Si₃N₄ on Si(001)", "series": ["XPS lines: the N vacancy in a stack of Si₃N₄ on Si(001), by its depth at interface 2, Si(001) under Si₃N₄"], "model": "The clean cell has 253 atoms and is 11.5 × 11.5 Å in the plane. It repeats 19 Å of Si and 10 Å of amorphous Si₃N₄, with no vacuum. In the plane the Si has r²SCAN's lattice constant (a = 5.444 Å). The film is one small network of about 2.9 g/cm³, which stands in for the glass. 12% of its atoms are H, which its band edges and permittivity leave out. The channel's atoms with one, two and three bonds to N number 1, 6 and 2 at interface 1, and 2, 5 and 3 at interface 2. The cell has one twofold N atom and one fourfold N atom. The cell is one of 48 networks that were annealed by switching bonds under a model of springs, with 18 H atoms on chosen sorts of site. The learned potential PET-MAD relaxed the lowest, and r²SCAN chose among eight for a low energy, a clean gap, a small field in the channel and a usual density. The cell was aged until 47 anneals and pushes with PET-MAD proposed nothing that r²SCAN put 0.01 eV lower. r²SCAN then relaxed its atoms and its period. A real interface has many local structures, and this is only one.", "method": "XPS binding energies by ΔSCF in VASP 6.6.1, with plane waves to 420 eV and PAW potentials, in the screened hybrid HSE06, the meta-GGA r²SCAN and the GGA PBEsol, each self-consistent. A binding energy is the total energy with one core electron taken from one atom, less the ground state's, with the atoms held. The valence electrons relax about the hole. The hole is spherical and has no spin, and the other core electrons are frozen, so there are no multiplets, spin–orbit splittings, satellites or widths. The structures were relaxed beforehand in our DFT code's HSE06. The runs have the one k-point (¼, ¼, ¼). The electron leaves the cell, and the hole's periodic images are removed by this study's own solution of Komsa and Pasquarello's model, with the layers' calculated optical permittivities. That leaves a lone hole at its nearest interface, with the thick layer on each side going on for ever, and with any layer of under 8.5 Å between them as it is. No layer has free carriers. The defect has the lowest form that a search found near its site, from starts that were built by rule or proposed by learned potentials. It's named as it was built, and its bonds show what it became. Only a few of the added and near atoms have a hole. Most near ones were picked for a bond to an added atom or for the largest change of their potential in our DFT code, so they aren't typical. Each charge has the spin that a search for lower electronic states found in our DFT code, and keeps it with the hole. Of the charges that stayed at the defect, those given are up to three that HSE06 has lowest as the Fermi level crosses the gap of Si, with the one at its top, and the neutral one of a bare O vacancy. None under −4 was tried, and those over +4 only for some impurities and added protons. The defect's own images are removed by that model too, with static permittivities, and its cell is lined up with the clean stack at the far atoms. The PAW files are H, N and Si_GW. VASP's warning from BRMIX comes once, as a charged cell's run starts from neutral atoms' densities, and is harmless there. Where mixing didn't settle, a run went on by direct minimisation, and any error from FEXCP is that first try's.", "known_errors": "Against measurements, this study's HSE06 values (r²SCAN's at metals) were off on average by 0.32 eV (28.4%) in 55 shifts of atoms at interfaces or defects (with the right sign in 50 of the 51 of 0.3 eV or more), 0.33 eV (12.1%) in 16 shifts between layers (with the right sign in 16 of the 16 of 0.3 eV or more) and 0.42 eV (42% of a typical shift of 1 eV) in 38 lines counted from another element's or from a metal's Fermi level. Our marks are 25% with nine right signs in ten for each of the first two groups, and 0.5 eV for the third. By those, the first misses. Without GeO₂'s values, whose miss led us to change Ge's PAW file, the first group was 0.29 eV (26.6%) off, and the first misses. 49 more measured values have no calculated one. A measured peak's assignment to a bonding is itself often inferred, and some were measured on another shell, as Ga's and Ge's 3d. Of the shifts in the first two groups, Si's 36 were 0.20 eV (10.8%) off. As a test of the frozen core, HSE06's shifts between gas molecules were set against all-electron ΔSCF in PySCF: Si 2p was, on average over 5 shifts, 0.26 eV (12%) too large; N 1s was, on average over 5 shifts, 0.07 eV (2%) off. In r²SCAN, a cell of twice the area moved six shifts in three clean stacks by up to 0.04 eV (4% of a shift of 1 eV), and a 4 × 4 mesh of k-points by up to 0.01. A shift between two layers includes this model's interface dipole. Its error can only be judged from the band offsets, which have the functional's own error too. In our DFT code's HSE06 its barrier for holes from Si into amorphous Si₃N₄, as a mean over its interfaces, is 0.43 eV (23%) under the median of 5 laboratories' measurements. Over this study's defects the size checks average 0.02, 0.03 and 0.07 eV at charges 0, ±1 and ±2 (about 9, 3 and 6% of the initial-state changes), though far-reaching forms have none. At ±3 and ±4, where few have one, the correction for the defect's images averages 0.4 eV (25%). No higher charge has one, so those are the least sure. ", "notes": ["An unpaired electron splits the lines of the atoms that it lies on, and the values are of the mean.", "No value is given where a run didn't converge or gave no result. That is so in HSE06 for Si192 in charge +1.", "No value is given where the far atoms' levels don't move as a lone hole would move them, so that its images can't be removed. That is so in r²SCAN and PBEsol for Si192 in charge +1.", "No value is given where it wasn't run, as r²SCAN's hole had drawn electrons into an empty level. That is so in HSE06 for Si192 in charge 0.", "No value is given where the hole pulls an empty level under the filled ones, and draws electrons into it, which sudden photoemission need not do. That is so in r²SCAN and PBEsol for Si192 in charge 0."], "conventions": "A shift is positive where the binding energy is higher, and counts from a layer's mean line in the clean stack: Si 2p from that of the Si and N 1s from that of the amorphous Si₃N₄. A mean line is that of the layer's regular inner atoms, with their mean initial state and the mean screening of up to three of them. A shift's initial-state part is that of the core's Kohn–Sham level in the ground state, and its final-state part is the rest, which comes from how the hole is screened. Each binding energy is calculated as a difference from the same line in a gas, and put on an absolute scale by the measured Si 2p at 107.3 eV in SiH₄ (as given in Ozaki, arXiv:1607.05544, 2016) and N 1s at 405.56 eV in NH₃ (as given in Huang, J. Chem. Theory Comput., 20, 7990, 2024). A shift uses no measured value. The valence edge of Si is its bulk's, at the layer's middle in the clean stack, in each functional's own bands, and a crystal's includes spin–orbit coupling. Its distance from this cell's last filled level is our DFT code's, with r²SCAN's for PBEsol. A measurement from the Fermi level is higher by that level's height over the edge. An IAO charge is an atom's charge in our DFT code's intrinsic atomic orbitals, in HSE06, without the hole. Atoms keep their numbers in the clean stack. A depth counts from the plane that divides two layers, which an interface's own atoms can lie on either side of. Both interfaces are Si(001) under Si₃N₄. Added atoms follow the last. A change is an atom's binding energy with the defect, less its own in the clean stack. Places in Å count from the defect's centre, with z across the layers. A size check is what a cell of twice the area, relaxed again, would add to a line's initial-state part, going by the potential at that atom in our DFT code's HSE06. The values don't include it.", "mean_lines_of_the_clean_stack": [{"line": "Si 2p", "layer": "Si", "inner_atoms": 81, "of_which_a_hole_counts_in_the_mean": 1, "shift_eV": "the zero", "Si 2p binding energy from the valence edge of Si, eV": {"HSE06": 99.15, "r²SCAN": 99.3, "PBEsol": 99.61}, "standard_deviation_of_their_initial_state_shifts_in_PBEsol_eV": 0.13, "slope_of_the_layer's_initial_state_shifts_along_z_in_PBEsol_eV_per_nm": 0.06, "part of the line that is screening by the other layers, in the continuum model, eV": 0.02}, {"line": "Si 2p", "layer": "amorphous Si₃N₄", "inner_atoms": 23, "of_which_a_hole_counts_in_the_mean": 3, "shift_eV": {"HSE06": 2.58, "r²SCAN": 2.67, "PBEsol": 2.37}, "Si 2p binding energy from the valence edge of Si, eV": {"HSE06": 101.73, "r²SCAN": 101.97, "PBEsol": 101.98}, "standard_deviation_of_their_initial_state_shifts_in_PBEsol_eV": 0.36, "slope_of_the_layer's_initial_state_shifts_along_z_in_PBEsol_eV_per_nm": -0.1, "part of the line that is screening by the other layers, in the continuum model, eV": -0.12}, {"line": "N 1s", "layer": "amorphous Si₃N₄", "inner_atoms": 18, "of_which_a_hole_counts_in_the_mean": 3, "shift_eV": "the zero", "N 1s binding energy from the valence edge of Si, eV": {"HSE06": 397.28, "r²SCAN": 397.53, "PBEsol": 397.8}, "standard_deviation_of_their_initial_state_shifts_in_PBEsol_eV": 0.38, "slope_of_the_layer's_initial_state_shifts_along_z_in_PBEsol_eV_per_nm": -0.1, "part of the line that is screening by the other layers, in the continuum model, eV": -0.11}], "the_same_atoms_in_the_clean_stack": [{"atom": "Si192", "place": "3.5 Å into the amorphous Si₃N₄ from interface 1", "bonds_angstrom": {"N224": 1.73, "N206": 1.74, "N200": 1.764, "N242": 1.776}, "iao_charge": 1.47, "Si 2p shift, eV": {"HSE06": 2.69, "r²SCAN": 2.78, "PBEsol": 2.47}, "parts_of_PBEsol's_shift_eV": {"initial_state": 1.21, "final_state": 1.26}}, {"atom": "N206", "place": "3.7 Å into the amorphous Si₃N₄ from interface 1", "bonds_angstrom": {"Si171": 1.734, "Si177": 1.735, "Si192": 1.74}, "bond_angles_degrees": [107, 114, 138], "iao_charge": -1.12, "N 1s shift, eV": {"HSE06": 0.08, "r²SCAN": 0.08, "PBEsol": 0.07}, "parts_of_PBEsol's_shift_eV": {"initial_state": 0.02, "final_state": 0.05}}], "with_the_defect": [{"charge": "+1", "net_spin_moment_mu_B": 0, "Fermi levels at which our DFT code's HSE06 has it lowest of the charges that stayed at the defect, in eV over the valence edge of Si where that layer comes nearest, in a gap of 1.13 eV": [0.0, 0.61], "place": "4.3 Å into the amorphous Si₃N₄ from interface 2", "new_bonds_angstrom": {"Si154–Si170": 2.58}, "atoms_with_a_hole": [{"atom": "Si192", "which": "2.6 Å from the defect's centre", "place": "2.8 Å into the amorphous Si₃N₄ from interface 1", "bonds_angstrom": {"N224": 1.633, "N206": 1.652, "N242": 1.696}, "bond_angles_degrees": [97, 130, 133], "iao_charge": 1.49, "size_check_eV": 0.0}, {"atom": "N206", "which": "2.8 Å from the defect's centre", "place": "3.7 Å into the amorphous Si₃N₄ from interface 1", "bonds_angstrom": {"Si192": 1.652, "Si177": 1.768, "Si171": 1.78}, "bond_angles_degrees": [108, 114, 138], "iao_charge": -1.07, "N 1s shift, eV": {"HSE06": 1.5, "r²SCAN": 1.43, "PBEsol": 1.29}, "parts_of_PBEsol's_shift_eV": {"initial_state": 1.44, "final_state": -0.15}, "change_eV": {"HSE06": 1.42, "r²SCAN": 1.34, "PBEsol": 1.21}, "parts_of_PBEsol's_change_eV": {"initial_state": 1.42, "final_state": -0.21}, "size_check_eV": 0.0}], "near_atoms_angstrom": {"Si154": [1.03, -1.0, 0.76], "Si170": [-0.86, 0.68, 1.3], "Si192": [-0.9, -0.39, -2.36], "N253": [0.51, -2.61, 0.21], "N197": [-2.23, 1.43, 0.51], "N206": [-2.3, -0.48, -1.5], "N242": [0.46, -1.4, -2.46], "N251": [2.68, -1.02, 0.11], "N198": [-0.17, 2.1, 1.97], "N203": [1.12, -1.03, 2.5], "N196": [-1.52, -0.32, 2.55], "N215": [2.51, 1.81, -0.12], "Si177": [-2.93, 1.1, -0.99], "Si190": [0.24, -2.91, -1.49], "Si188": [-0.43, -1.42, 3.27], "N224": [-0.45, 0.65, -3.54], "Si178": [3.62, 0.42, 0.09]}, "PBEsol's initial-state changes of the near atoms' lines, with no hole, eV": {"Si154 2p": 0.42, "Si170 2p": 0.46, "Si192 2p": 1.06, "N253 1s": 0.63, "N197 1s": 0.59, "N206 1s": 1.42, "N242 1s": 1.29, "N251 1s": 0.51, "N198 1s": 0.37, "N203 1s": 0.19, "N196 1s": 0.36, "N215 1s": 0.45, "Si177 2p": 0.61, "Si190 2p": 0.77, "Si188 2p": 0.18, "N224 1s": 1.24, "Si178 2p": 0.33}}, {"charge": "0", "net_spin_moment_mu_B": 1, "hirshfeld_spins_in_dft's_HSE06": {"Si192": 0.47}, "Fermi levels at which our DFT code's HSE06 has it lowest of the charges that stayed at the defect, in eV over the valence edge of Si where that layer comes nearest, in a gap of 1.13 eV": [0.61, 1.13], "place": "4.3 Å into the amorphous Si₃N₄ from interface 2", "new_bonds_angstrom": {"Si154–Si170": 2.56}, "atoms_with_a_hole": [{"atom": "Si192", "which": "2.1 Å from the defect's centre", "place": "3.2 Å into the amorphous Si₃N₄ from interface 1", "bonds_angstrom": {"N224": 1.717, "N206": 1.733, "N242": 1.786}, "bond_angles_degrees": [90, 117, 120], "iao_charge": 1.06, "size_check_eV": -0.02}, {"atom": "N206", "which": "2.8 Å from the defect's centre", "place": "3.7 Å into the amorphous Si₃N₄ from interface 1", "bonds_angstrom": {"Si171": 1.732, "Si192": 1.733, "Si177": 1.735}, "bond_angles_degrees": [103, 119, 138], "iao_charge": -1.11, "N 1s shift, eV": {"HSE06": 0.11, "r²SCAN": 0.1, "PBEsol": 0.05}, "parts_of_PBEsol's_shift_eV": {"initial_state": 0.24, "final_state": -0.19}, "change_eV": {"HSE06": 0.02, "r²SCAN": 0.01, "PBEsol": -0.02}, "parts_of_PBEsol's_change_eV": {"initial_state": 0.21, "final_state": -0.23}, "size_check_eV": -0.01}], "near_atoms_angstrom": {"Si154": [1.03, -1.0, 0.78], "Si170": [-0.86, 0.67, 1.29], "Si192": [-0.65, -0.07, -1.94], "N253": [0.5, -2.6, 0.23], "N197": [-2.25, 1.42, 0.54], "N206": [-2.27, -0.47, -1.48], "N242": [0.5, -1.36, -2.38], "N251": [2.69, -1.01, 0.14], "N198": [-0.16, 2.09, 1.97], "N203": [1.13, -1.05, 2.52], "N196": [-1.51, -0.32, 2.56], "N215": [2.51, 1.81, -0.12], "Si190": [0.24, -2.87, -1.51], "Si177": [-2.91, 1.06, -0.98], "N224": [-0.45, 0.65, -3.49], "Si188": [-0.42, -1.42, 3.28], "Si178": [3.63, 0.42, 0.1]}, "PBEsol's initial-state changes of the near atoms' lines, with no hole, eV": {"Si154 2p": 0.09, "Si170 2p": 0.16, "Si192 2p": -0.44, "N253 1s": 0.22, "N197 1s": 0.2, "N206 1s": 0.21, "N242 1s": 0.17, "N251 1s": 0.19, "N198 1s": 0.1, "N203 1s": -0.11, "N196 1s": 0.09, "N215 1s": 0.14, "Si190 2p": 0.08, "Si177 2p": 0.08, "N224 1s": 0.07, "Si188 2p": -0.08, "Si178 2p": 0.03}}], "agreement_of_the_functionals_on_the_changes": {"margin": 0.1, "all methods": {"on_each_atom's_sign": {"agree": 1, "disagree": 0, "too_close_to_tell": 1}, "on_each_pair's_order": {"agree": 1, "disagree": 0}}, "r²SCAN against HSE06": {"on_each_atom's_sign": {"agree": 1, "disagree": 0, "too_close_to_tell": 1}, "on_each_pair's_order": {"agree": 1, "disagree": 0}, "mean_difference": -0.045, "mean_absolute_difference_as_percent_of_the_mean_size": 6.2, "mean_absolute_difference_in_changes_between_atoms_as_percent_of_their_mean_size": 5.0}, "PBEsol against HSE06": {"on_each_atom's_sign": {"agree": 1, "disagree": 0, "too_close_to_tell": 1}, "on_each_pair's_order": {"agree": 1, "disagree": 0}, "mean_difference": -0.125, "mean_absolute_difference_as_percent_of_the_mean_size": 17.4, "mean_absolute_difference_in_changes_between_atoms_as_percent_of_their_mean_size": 12.1}}, "median minutes for one hole on 32 CPUs, with each functional starting from the last one's orbitals": {"PBEsol": 3.1, "r²SCAN": 4.3, "HSE06": 14.5}, "run_times": ["single points of the ground state in VASP, in PBEsol, then r²SCAN, then HSE06, 3 runs (252 to 253 atoms): 1,028 to 2,871 s each on 32 vCPUs (AMD EPYC).", "single points with a core hole in VASP, in PBEsol, then r²SCAN, then HSE06, 12 runs (252 to 253 atoms): 957 to 7,033 s each on 32 vCPUs (AMD EPYC, Intel Xeon).", "single points with a core hole and no empty bands in VASP, from PBEsol's ground state, in PBEsol, then r²SCAN (252 atoms): 1,202 s on 32 vCPUs (AMD EPYC).", "single points with a core hole in VASP, in PBEsol, then r²SCAN (252 atoms): 849 s on 32 vCPUs (Intel Xeon)."]}